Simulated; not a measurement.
{"step": "BH3* → BH2* + H*", "covered_by": "hfac*, 3 in the cell, or 1.9 a nm²", "abbreviations": {"hfac": "hexafluoroacetylacetonate, C5HO2F6"}, "face": "Ir(111)", "about": "Part of a network of reactions for the thermal atomic layer deposition of Ir on itself. The slab was cut from the crystal at rev-vdW-DF2's lattice (a = 3.859 Å), and is 11.1 Å thick, with its lowest 67% of atoms held. In rev-vdW-DF2's tests of this slab with Cl, CO and an adatom, a finer k-mesh than the energies' moved an energy of adsorption by up to 0.02 eV (1.0%), a wider cell (where the site was the same) by 0.05 eV (2.3%), and more held layers by 0.06 eV (2.9%), where the percentages are of those energies' mean size.", "method": "Plane-wave PAW DFT in our DFT code. rev-vdW-DF2 made the structures and vibrations, from starts that learned potentials proposed, and r²SCAN+rVV10, optB88-vdW and RPBE are single points on those structures. optB88-vdW is close kin to rev-vdW-DF2, so their agreement shows little. RPBE has no dispersion, so it binds large fragments too weakly, to the slab and to each other. A star marks what is adsorbed. Energies are electronic, with no zero-point energy unless they say so. PET-MAD ran with D3 dispersion. The slab is Ir150, with its lowest 100 atoms held, in a cell of 1.61 nm² by 30 Å, with a dipole correction. Its k-mesh is 2×2 shifted for structures and 3×3 shifted for energies, which are extrapolated from a Gaussian smearing of 0.2 eV. Each energy had a search for lower electronic states. rev-vdW-DF2's also tested for a magnet, and the other methods have spin only where it found one. In a bond or a structure the slab's atoms are marked (s) and the layer's (l), and z is from the slab's highest atom under the layer alone. Atoms count as bonded within 1.22 times the sum of their covalent radii plus 0.1 Å, and hollows of different stacking aren't told apart. Wavenumbers are with the slab held still, so by the reduced mass the stretch of a bond to one of its atoms is too low, by up to about half where that atom is much the lighter. The layer is held still too, so the stretch of a heavy atom's bond to one of its light atoms can be several times too low. The layer's copies are spectators, and whatever the equation names is added to them. Every structure has that same count, which stay whole on the slab but are arranged anew, and its energy is taken against the layer alone, as its own search arranged it, which needn't be the lowest way. What is added can squeeze the spectators into the rest of a small cell, which can cost more than on a wide face at this coverage. Only a metal atom that is added, bare or in a complex, may bond to spectators, and not if one of its ligands is their like. Any other bond to one counts as another species, and so as another step. Whether such a layer would form, or last at a process's temperature, isn't tested here. Each reactant and product is at its lowest found, in a cell of its own with the whole layer.", "the_layer_alone_in_rev-vdW-DF2": {"copies_by_their_bonds": {"C to 1 Ir (×2); O to 1 Ir (×2)": 3}}, "search": "The learned potential PET-MAD began 18 scans and 40 guesses with the bonds half made, tried tops in 64 further arrangements of the spectators, and refined the lowest. DFT tried 3 of its lowest paths, and a lower one may exist. Moves between sites, of the spectators too, are taken to be faster than the step.", "known_errors": ["Against 15 barriers of small molecules on Ru, Rh, Ir and NiAl, derived from measurements (three are those of functionals that match molecular beams, one of them RPBE), the mean absolute error was 0.41 eV (46% of the mean size) in rev-vdW-DF2, 0.50 (55%) in r²SCAN+rVV10, 0.35 (39%) in optB88-vdW and 0.16 (18%) in RPBE. On average rev-vdW-DF2 put the 7 from the gas 0.56 eV (77%) too low, the 5 splittings on the surface 0.29 eV (31%) too low and the 3 recombinations 0.28 eV (22%) too high. In rev-vdW-DF2, 29 differences between them of over 0.2 eV (0.87 on average) were 58% off, and 86% had the right sign. So rev-vdW-DF2 missed our pass mark (0.2 eV and 25%, with differences under 50% off and 85% right in sign). RPBE met it. Trends between faces are barely tested. No measured case had a halogen, a precursor or a large ligand, or was on Mo or a silicide.", "That check is of clean faces. Among spectators only two values were checked, water's binding among O on Ru and CO's barrier to burning among O on Rh (with 0.44 of a layer, against the measured 0.5), and the mean absolute error was 0.18 eV (20% of the mean size) in rev-vdW-DF2, 0.33 (37%) in r²SCAN+rVV10, 0.18 (21%) in optB88-vdW and 0.27 (30%) in RPBE. These are too few for a pass.", "A lower arrangement may exist. A fragment that is no step's reactant has seldom had such a start.", "Of 161 random states and tops on covered faces, a search twice as long from another seed found one lower by over 0.1 eV for 29 (18%), by 1.12 eV at most, and only a higher one for 25. It found one for 1 of the 2 that had none.", "In 14 random cases with no spin in the narrower cells, VASP's r²SCAN+rVV10 gave the saddles' heights over their two ends within 0.008 eV of this program's on average (1.0% of their mean size), and 0.04 eV at worst."], "outcome": "In DFT a rough band between a minimum of the reactants and one of the products showed no saddle above both, so the top is the highest minimum on it.", "top_above_the_reactants_eV": {"covered": {"rev-vdW-DF2": 0.21, "r²SCAN+rVV10": 0.21, "optB88-vdW": 0.23, "RPBE": 0.23, "range": "0.02 eV, 9% of their mean size (0.02 eV without RPBE)"}, "clean": {"rev-vdW-DF2": 0.01, "r²SCAN+rVV10": 0.02, "optB88-vdW": 0.0, "RPBE": 0.0}}, "top_above_the_free_molecule_eV": {"covered": {"rev-vdW-DF2": -2.5, "r²SCAN+rVV10": -2.93, "optB88-vdW": -2.21, "RPBE": -1.67, "range": "1.26 eV, 54% of their mean size (0.72 eV without RPBE)", "signs": "agree"}, "clean": {"rev-vdW-DF2": -2.77, "r²SCAN+rVV10": -3.19, "optB88-vdW": -2.49, "RPBE": -2.15}}, "top_above_the_products_eV": {"covered": {"rev-vdW-DF2": 0.16, "r²SCAN+rVV10": 0.16, "optB88-vdW": 0.19, "RPBE": 0.17, "range": "0.03 eV, 18% of their mean size (0.03 eV without RPBE)"}, "clean": {"rev-vdW-DF2": 0.01, "r²SCAN+rVV10": 0.05, "optB88-vdW": 0.01, "RPBE": -0.03}}, "reaction_energy_eV": {"covered": {"rev-vdW-DF2": 0.05, "r²SCAN+rVV10": 0.04, "optB88-vdW": 0.04, "RPBE": 0.07, "range": "0.03 eV, of values near zero (0.01 eV without RPBE)", "signs": "agree"}, "clean": {"rev-vdW-DF2": 0.0, "r²SCAN+rVV10": -0.03, "optB88-vdW": 0.0, "RPBE": 0.03}}, "rise_of_the_top_from_the_clean_face_eV": {"rev-vdW-DF2": 0.27, "r²SCAN+rVV10": 0.26, "optB88-vdW": 0.28, "RPBE": 0.48, "range": "0.22 eV, 68% of their mean size (0.02 eV without RPBE)", "signs": "agree"}, "rates": {"about": "By transition-state theory, at kT/h over the highest in free energy of the top and the two sides, with no tunnelling, diffusion or count of equivalent paths. Where two fragments meet, a constant is per site, and is to be multiplied by both coverages. The adsorbate's atoms vibrate harmonically on a rigid slab, with imaginary modes and those under 50 cm⁻¹ raised to that, which understates the entropy of what is loosely bound. They leave out the layer's own vibrations and the entropy of its arrangements.", "°C": [200, 300, 400], "forward": {"rev-vdW-DF2_zero_point_change_to_the_top_eV": -0.09, "rev-vdW-DF2_prefactor_over_the_top_at_300_°C_per_s": "7.4e+13", "log10_rate_constant_per_s": {"rev-vdW-DF2": [12.5, 12.9, 13.1], "r²SCAN+rVV10": [12.5, 12.9, 13.1], "optB88-vdW": [12.3, 12.7, 13.0], "RPBE": [12.2, 12.6, 12.9], "range": [0.3, 0.3, 0.2], "range_without_RPBE": [0.2, 0.2, 0.1]}}, "backward": {"rev-vdW-DF2_zero_point_change_to_the_top_eV": -0.06, "rev-vdW-DF2_prefactor_over_the_top_at_300_°C_per_s": "4.3e+13", "log10_rate_constant_per_s": {"rev-vdW-DF2": [12.5, 12.8, 13.0], "r²SCAN+rVV10": [12.4, 12.7, 12.9], "optB88-vdW": [12.1, 12.5, 12.8], "RPBE": [12.4, 12.7, 12.9], "range": [0.4, 0.3, 0.2], "range_without_RPBE": [0.4, 0.3, 0.2]}}, "from_the_gas": {"about": "Of an ideal gas that is trapped at every collision, and then either leaves or takes this step, on 15 sites a nm². It assumes a free way to where the path begins, which may be a ready hole in the layer, so the real chance may be orders of magnitude lower.", "collisions_per_site_and_s_at_10_Pa": [22000.0, 20000.0, 18000.0], "log10_chance_per_collision_if_the_way_in_is_free": {"rev-vdW-DF2": [0.0, 0.0, 0.0], "r²SCAN+rVV10": [0.0, 0.0, 0.0], "optB88-vdW": [0.0, 0.0, 0.0], "RPBE": [0.0, 0.0, 0.0], "range": [0.0, 0.0, 0.0], "range_without_RPBE": [0.0, 0.0, 0.0]}}}, "in_rev-vdW-DF2": {"apart": {"BH3*": "B to 3 Ir; H to 1 Ir (×3)", "BH2*": "B to 3 Ir; H to 1 Ir (×2)", "H*": "H to 1 Ir"}, "along_the_path": {"before": {"eV_against_the_top_on_the_structures_mesh": -0.2, "parting_B1–H4_Å": 1.34, "bonded": "B to 3 Ir; H to 1 Ir (×3)"}, "top": {"eV_against_the_top_on_the_structures_mesh": 0.0, "parting_B1–H4_Å": 2.79, "bonded": "B to 3 Ir; H to 1 Ir (×2); H to 2 Ir"}, "after": {"eV_against_the_top_on_the_structures_mesh": 0.0, "parting_B1–H4_Å": 2.79, "bonded": "B to 3 Ir; H to 1 Ir (×2); H to 2 Ir"}}, "at_the_top": {"bonds_to_the_slab_Å": {"B1–Ir(s)": [2.06, 2.09, 2.09], "H2–Ir(s)": [1.9], "H3–Ir(s)": [1.78], "H4–Ir(s)": [1.73, 1.9]}, "own_bonds_Å": {"B1–H2": 1.3, "B1–H3": 1.37}, "bader_charge_e": 0.16, "bader_charges_e": {"B1": 0.82, "H2": -0.34, "H3": -0.26, "H4": -0.06}, "work_function_eV": {"the_layer_alone": 6.14, "with_it": 6.05}, "wavenumbers_cm-1": "97 320 430 456 486 547 614 688 1002 1510 1743 1948", "to_the_nearest_spectators_Å": ["H2–F(l) 2.43", "H3–F(l) 2.49", "H4–F(l) 3.40"], "structure_Å": "B1 0.00 0.00 1.25; H2 1.06 -0.52 1.79; H3 -1.13 -0.63 1.70; H4 0.68 2.70 1.18; Ir(s) -1.43 -0.80 -0.05; Ir(s) 1.42 -0.81 -0.05; Ir(s) -0.01 1.64 0.00; Ir(s) 1.37 3.95 -0.09; F(l) 1.12 -2.60 3.05; F(l) -2.40 0.70 3.38; F(l) 3.01 4.04 3.26"}}, "notes": ["Some of the clean face's values are from a cell of another width.", "On the clean face, the saddle's mode hardly changes the reacting B–H distance, so it's mainly another motion, such as a turn, a slide or an approach to the slab."], "doubts": ["The barrier to getting through the layer from the gas has no estimate here, and may be what limits this step."], "notes_on_the_results": {"doubts": ["Another path has a saddle in rev-vdW-DF2, at +0.10 eV from this top."]}, "run_times": ["a search for a fragment's layers with the learned potential PET-MAD (234 atoms): 5,997 s on 16 vCPUs (AMD EPYC).", "anneals by molecular dynamics, and relaxations with a learned potential, and not DFT (192 atoms): 169 s on one shared H100.", "relaxations with a learned potential, and not DFT (192 atoms): 3 s on one shared H100.", "rev-vdW-DF2 relaxation of a slab in our DFT code, 4 runs (192 atoms): 476 to 725 s each on 16 vCPUs (AMD EPYC).", "a run of our DFT code that needed more memory, 3 runs (192 to 196 atoms): 379 to 481 s each on 16 vCPUs (AMD EPYC).", "a run of our DFT code that needed more memory (192 atoms): 1,212 s on 32 vCPUs (AMD EPYC).", "rev-vdW-DF2 single point on a slab in our DFT code, with a search for lower electronic states (192 atoms): 1,584 s on 60 vCPUs (Intel Xeon).", "a search for a fragment's poses with the learned potential PET-MAD (154 atoms): 449 s on 16 vCPUs (Intel Xeon).", "a search for a step's saddles with the learned potential PET-MAD, 2 runs (154 to 196 atoms): 1,574 to 2,259 s each on 16 vCPUs (AMD EPYC, Intel Xeon).", "a search for a fragment's poses among spectators with the learned potential PET-MAD (196 atoms): 779 s on 16 vCPUs (Intel Xeon).", "rev-vdW-DF2 search for a saddle and its ends in our DFT code, with the learned potential PET-MAD choosing the steps (196 atoms): 19,750 s on 16 vCPUs (Intel Xeon).", "rev-vdW-DF2 single point on a slab in our DFT code, with a search for lower electronic states, 2 runs (192 to 196 atoms): 1,132 to 1,171 s each on 32 vCPUs (AMD EPYC, Intel Xeon).", "r²SCAN+rVV10 single point on a slab in our DFT code, with a search for lower electronic states, 2 runs (192 to 196 atoms): 1,021 to 1,039 s each on 16 vCPUs (AMD EPYC).", "optB88-vdW single point on a slab in our DFT code, with a search for lower electronic states, 2 runs (192 to 196 atoms): 311 to 357 s each on 16 vCPUs (AMD EPYC).", "RPBE single point on a slab in our DFT code, with a search for lower electronic states, 2 runs (192 to 196 atoms): 304 to 340 s each on 16 vCPUs (AMD EPYC, Intel Xeon).", "rev-vdW-DF2 single point on a slab in our DFT code, with a search for lower electronic states (192 atoms): 203 s on 16 vCPUs (AMD EPYC).", "rev-vdW-DF2 force constants of an adsorbate by finite differences in our DFT code (196 atoms): 1,566 s on 16 vCPUs (Intel Xeon)."]}